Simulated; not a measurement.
{"formula": "SnVO4", "space_group": "Cmmm", "property": "surface energy and band edges", "of": {"face": "(1 1 0)", "terminations": ["O, with V at 0.86 Å beneath it as cut", "O, with Sn at 0.96 Å beneath it as cut"]}, "method": {"name": "r²SCAN+U (U = 1 eV on V) on a slab, with HSE06 for the band edges that are marked so", "program": "dft", "known_error": "Magnets with a gap are untested, and on ten faces of other crystals ionisation energies were on average 0.8 eV too low in r²SCAN and 0.4 eV off in HSE06, and up to 1.7 and 1.1 too low. No slab in those tests had a U."}, "notes": ["The slab was started in the crystal's magnetic order, and no other was tried at the face.", "The band edges are the crystal's own, and leave out the face's states in the gap, which either side may hold.", "The moments are sizes, for each element's outermost atoms, however deep those lie. Each is within a sphere whose radius is about 0.4 of its atom's shortest bond, so a change in that bond at the face changes the value by that alone.", "The cut breaks 7.0 Sn–O (2.05 Å) and 7.0 V–O (1.89 Å) bonds per nm², for the two new faces together.", "The slab's two sides differ, so its energy and stress are their means, and any pair of numbers is in the order of the terminations.", "The slab is bare and stoichiometric. A learned potential (PET-OMat) chose its cut and starting positions, from which r²SCAN+U relaxed it, with its middle held. A reconstruction may have been missed.", "The values leave out spin–orbit coupling.", "The remaining notes are on the crystal's structure and ground state.", "r²SCAN+U can choose the wrong magnetic order, or give one to a crystal that really has none.", "A U can give moments to a compound with one d electron that really has none, as it does the metal SrVO₃, and VO₂, whose ions really pair."], "caution": "Some of these results are doubtful; see the notes after them.", "structure": {"cell": {"a": 6.476, "b": 6.521, "c": 3.107}, "sites": [["Sn", "2a", 0, 0, 0], ["V", "2c", 0.5, 0, 0.5], ["O", "4h", 0.208, 0, 0.5], ["O", "4i", 0, 0.3138, 0]], "relaxed_in": "r²SCAN+U (U = 1 eV on V)", "starting_structure": "a calculated one from the Materials Project", "slab": {"atoms": 30, "thickness_A": 23.0, "surface_cell": {"a": 3.11, "b": 4.6, "gamma": 90.0}}}, "values": {"mean_surface_energy_J_per_m2": 1.33, "ionisation_energy_eV": [6.86, 7.55], "electron_affinity_eV": [5.7, 6.39], "ionisation_energy_hse06_eV": [7.98, 8.69], "electron_affinity_hse06_eV": [5.24, 5.95], "filled_surface_states_above_valence_top_eV": 0.16, "mean_tensile_surface_stress_averaged_over_directions_N_per_m": 1.5, "outer_atoms_move_out_from_slab_middle_A": [{"O": 0.12}, {"O": 0.16}], "moment_within_spheres_of_topmost_atoms_μB": [{"V": 0.76}, {"V": 0.82}], "their_moment_within_spheres_in_the_crystal_μB": [{"V": 0.83}, {"V": 0.83}]}, "ground_state": {"method": "r²SCAN+U", "program": "dft", "energy_above_hull_meV_per_atom": 27, "magnetic_order": "ferromagnetic"}, "notes_on_the_results": {"notes": ["In HSE06 the crystal and the slab may have their open shells in different states, so its band edges are less sure.", "In the slab's middle, the orbitals that have a U started from the crystal's own filling. Near its faces they went on from a thinner slab's, which had started from that too. The free atoms were slightly shaken. Some or all of the outer V ions ended in another filling than the crystal's. The outer ions' other fillings weren't searched, and one may lie lower."]}, "run_times": {"this_property": ["The learned potential PET-OMat, first guess at the structure, which DFT may not use (6 atoms): 12 s on 4 vCPUs (Intel Xeon).", "The learned potential PET-OMat, screening and relaxations of candidate slabs, 3 runs (at most 96 atoms): from 37 s (1 face) to 4.1 min (13 faces) on 16 vCPUs, summing to 5.7 min.", "r²SCAN+U relaxation in a fixed cell, 10 runs (spin-polarised): from 11 s (6 atoms, 210 k-points, 6 steps) to 1.8 min (36 atoms, 32 k-points, cell with vacuum, 7 steps) on 16 vCPUs (AMD EPYC), summing to 7.6 min.", "r²SCAN+U single point, 6 runs (spin-polarised): from 8 s (6 atoms, 224 k-points) to 26 s (18 atoms, 12 k-points, cell with vacuum) on 4 vCPUs (AMD EPYC), summing to 84 s.", "r²SCAN+U single point, 8 runs (spin-polarised, cell with vacuum): from 18 s (24 atoms, 18 k-points) to 70 s (36 atoms, 50 k-points) on 16 vCPUs (AMD EPYC), summing to 4.9 min.", "r²SCAN+U single point with band energies, 3 runs (spin-polarised, cell with vacuum): from 73 s (36 atoms, 28 k-points, bands at 38 k-points) to 1.9 min (36 atoms, 50 k-points, bands at 38 k-points) on 16 vCPUs (AMD EPYC), summing to 4.3 min.", "r²SCAN+U single point with band energies (6 atoms, 128 k-points, bands at 1 k-point, spin-polarised): 8 s on 4 vCPUs (AMD EPYC).", "HSE06 single point with band energies (6 atoms, 128 k-points, bands at 3 k-points, spin-polarised): 15 s on 16 vCPUs (AMD EPYC).", "HSE06 single point, 3 runs (spin-polarised, cell with vacuum): from 3.4 min (18 atoms, 12 k-points) to 23 min (24 atoms, 18 k-points) on 16 vCPUs (AMD EPYC), summing to 32 min.", "Together these used 15 vCPU-hours.", "These runs were for 3 cuts of its faces together."]}}